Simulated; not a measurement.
{"formula": "AcAg4Cd2", "space_group": "I4/mmm", "property": "electric field gradients and quadrupole couplings", "method": {"name": "r²SCAN", "program": "dft", "known_error": "In our tests on 74 crystals, 83 quadrupole couplings of various elements lay typically 10% from the measured ones, and within 25% four times in five, though small ones can be far off."}, "notes": ["The gradients are for atoms at rest. Vzz is the tensor's principal value of largest size.", "We haven't compared a gradient at Ac with measurement, so the known error doesn't cover it.", "The values leave out spin–orbit coupling."], "caution": "Some of these results are doubtful; see the notes after them.", "structure": {"cell": {"a": 7.318, "c": 5.668}, "sites": [["Ac", "2a", 0, 0, 0], ["Ag", "8h", 0.3092, 0.3092, 0], ["Cd", "4d", 0, 0.5, 0.25]], "relaxed_in": "r²SCAN", "starting_structure": "a calculated one from the Alexandria database"}, "values": {"sites": {"Ac": {"Vzz_1e21_V_per_m2": -9.82, "asymmetry": 0.0, "Vzz_axis": "along c"}, "Ag": {"Vzz_1e21_V_per_m2": 4.7, "asymmetry": 0.74}, "Cd": {"Vzz_1e21_V_per_m2": 0.37, "asymmetry": 0.0}}}, "ground_state": {"method": "r²SCAN", "program": "dft", "energy_above_hull_meV_per_atom": 0, "magnetic_order": "none"}, "notes_on_the_results": {"notes": ["At Ag and Cd, a coarser mesh of k-points may change the gradient by up to a quarter, or by 0.04 × 10²¹ V/m² where it is small."]}, "run_times": {"this_property": ["r²SCAN single point with electric field gradients (7 atoms, 2,592 k-points): 31 s on 16 vCPUs (Intel Xeon).", "r²SCAN single point with electric field gradients (7 atoms, 11×11×11 k-mesh): 56 s on 4 vCPUs (Intel Xeon).", "Together these used 12 vCPU-minutes."]}}